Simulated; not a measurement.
{"formula": "Ca2Cu4ZnGe3", "space_group": "P-4m2", "property": "electric field gradients and quadrupole couplings", "method": {"name": "r²SCAN", "program": "dft", "known_error": "In our tests on 74 crystals, 83 quadrupole couplings of various elements lay typically 10% from the measured ones, and within 25% four times in five, though small ones can be far off."}, "notes": ["The gradients are for atoms at rest. Vzz is the tensor's principal value of largest size. A coupling is the size of eQVzz/h, for the isotope's tabulated quadrupole moment Q (Stone, IAEA, INDC(NDS)-0833, 2021). A site's number counts its element's sites in the structure's order."], "caution": "Some of these results are doubtful; see the notes after them.", "structure": {"cell": {"a": 4.116, "c": 10.084}, "sites": [["Ca", "2g", 0, 0.5, 0.2451], ["Cu", "1a", 0, 0, 0], ["Cu", "1b", 0.5, 0.5, 0], ["Cu", "2g", 0, 0.5, 0.6324], ["Zn", "1c", 0.5, 0.5, 0.5], ["Ge", "1d", 0, 0, 0.5], ["Ge", "2g", 0, 0.5, 0.8687]], "relaxed_in": "r²SCAN", "starting_structure": "a calculated one from the Alexandria database"}, "values": {"sites": {"Ca": {"Vzz_1e21_V_per_m2": 1.07, "asymmetry": 0.4, "isotope": "43Ca", "quadrupole_coupling_size_MHz": 1.05, "highest_NQR_line_MHz": 0.222}, "Cu1": {"Vzz_1e21_V_per_m2": 0.09, "asymmetry": 0.0, "Vzz_axis": "along c", "isotope": "63Cu", "quadrupole_coupling_size_MHz": 0.501, "highest_NQR_line_MHz": 0.251}, "Cu2": {"Vzz_1e21_V_per_m2": 0.55, "asymmetry": 0.0, "Vzz_axis": "along c", "isotope": "63Cu", "quadrupole_coupling_size_MHz": 2.93, "highest_NQR_line_MHz": 1.46}, "Cu3": {"Vzz_1e21_V_per_m2": 2.85, "asymmetry": 0.01, "Vzz_axis": "at right angles to c", "isotope": "63Cu", "quadrupole_coupling_size_MHz": 15.1, "highest_NQR_line_MHz": 7.57}, "Zn": {"Vzz_1e21_V_per_m2": 0.44, "asymmetry": 0.0, "isotope": "67Zn", "quadrupole_coupling_size_MHz": 1.31, "highest_NQR_line_MHz": 0.392}, "Ge1": {"Vzz_1e21_V_per_m2": -3.86, "asymmetry": 0.0, "isotope": "73Ge", "quadrupole_coupling_size_MHz": 18.3, "highest_NQR_line_MHz": 3.05}, "Ge2": {"Vzz_1e21_V_per_m2": 1.33, "asymmetry": 0.37, "isotope": "73Ge", "quadrupole_coupling_size_MHz": 6.3, "highest_NQR_line_MHz": 1.04}}}, "ground_state": {"method": "r²SCAN", "program": "dft", "energy_above_hull_meV_per_atom": 34, "magnetic_order": "none"}, "notes_on_the_results": {"notes": ["At Cu1, a coarser mesh of k-points changes the gradient by 24%.", "By Löwdin's projections, Cu1's d orbitals hold 9.70 electrons, and dxy + dx²−y² − (dxz + dyz)/2 − dz² is +0.01, with z along the axis of Vzz; Cu2's d orbitals hold 9.70 electrons, and dxy + dx²−y² − (dxz + dyz)/2 − dz² is +0.01, with z along the axis of Vzz; Cu3's d orbitals hold 9.72 electrons, and dxy + dx²−y² − (dxz + dyz)/2 − dz² is −0.03, with z along the axis of Vzz. These counts move charge from anions to cations, so they compare only between sites with like neighbours, and to about 0.03 electron. A positive imbalance makes Vzz more positive, but uneven p orbitals, which aren't counted, often outweigh it.", "At Ca, Zn, Ge1 and Ge2, a coarser mesh of k-points may change the gradient by up to a quarter, or by 0.04 × 10²¹ V/m² where it is small."]}, "run_times": {"this_property": ["r²SCAN single point with electric field gradients, 2 runs (10 atoms): 22 s (1,152 k-points) and 28 s (2,312 k-points) on 16 vCPUs (AMD EPYC).", "r²SCAN single point (10 atoms, 576 k-points): 64 s on 4 vCPUs (AMD EPYC).", "Together these used 18 vCPU-minutes."]}}